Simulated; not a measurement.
{"formula": "RhIrIn2", "space_group": "P4/mmm", "property": "plasma frequency and Fermi velocity", "method": {"name": "r²SCAN", "program": "Our DFT code and BoltzTraP2 26.3.1", "known_error": "In our tests on 28 metals, its plasma frequencies missed the measured ones by 13% in the median and were mostly too high, most of all in the magnets Fe and FeSn, at 1.7 and 2.6 times the measured."}, "notes": ["BoltzTraP2 interpolated the bands from 288 irreducible k-points. The sums over the Fermi surface are at 300 K, without spin–orbit coupling. The plasma frequency is Drude's, unscreened. All electrons are taken to have one mean free path λ, which isn't calculated. Correlations that make electrons heavier are left out."], "structure": {"cell": {"a": 4.588, "c": 3.156}, "sites": [["Rh", "1a", 0, 0, 0], ["Ir", "1c", 0.5, 0.5, 0], ["In", "2e", 0, 0.5, 0.5]], "relaxed_in": "r²SCAN", "starting_structure": "a calculated one from the Alexandria database"}, "values": {"plasma_frequency_eV": 4.98, "rms_fermi_velocity_1e5_m_per_s": 6.07, "resistivity_times_mean_free_path_1e-16_ohm_m2": 14.7, "lowest_plasma_frequency_eV": 4.67, "highest_plasma_frequency_eV": 5.13, "resistivity_times_mean_free_path_along_best_axis_1e-16_ohm_m2": 13.2, "resistivity_times_mean_free_path_along_worst_axis_1e-16_ohm_m2": 18.8}, "ground_state": {"method": "r²SCAN", "program": "our DFT code", "energy_above_hull_meV_per_atom": 52, "magnetic_order": "none"}, "repeats": [{"of": "a sum over the Fermi surface", "report": ["Fermi surface at 300 K, on the structure that our DFT code relaxed, by BoltzTraP2 on VASP's bands in r²SCAN without spin–orbit coupling.", "The plasma frequency is 5.13 eV in the ab plane and 4.67 along c, with a root mean square of 4.98. The root-mean-square velocity is 6.06 × 10⁵ m/s. On its own k-mesh and at 300 K, this sum has 0.43 states per eV and atom at the Fermi level.", "With one mean free path for all electrons, the resistivity times that path is 13.2 × 10⁻¹⁶ Ω m² in the ab plane and 18.8 along c, with a harmonic mean of 14.7.", "Each run chooses its own uniform k-mesh, which here has 2,940 points, so part of any difference from another run may be the mesh's."], "run_times": {"this_calculation": ["BoltzTraP2, band interpolation and Boltzmann transport, 2 runs (4 atoms, 5 bands): 8 s (110 irreducible k-points) and 10 s (288 irreducible k-points) on 4 vCPUs (AMD EPYC)."]}}], "notes_on_the_results": {"notes": ["The plasma frequency is 5.13 eV in the ab plane and 4.67 along c, with a root mean square of 4.98. On their own k-mesh, these sums have 0.43 states per eV and atom at the Fermi level.", "The resistivity times λ is 13.2 × 10⁻¹⁶ Ω m² in the ab plane and 18.8 along c, with a harmonic mean of 14.7."]}, "run_times": {"this_property": ["Our DFT code, r²SCAN single point with band energies, 3 runs (4 atoms, 648 k-points): from 6 s (bands at 110 k-points) to 18 s (bands at 320 k-points) on 4 vCPUs (Intel Xeon), summing to 37 s.", "BoltzTraP2, band interpolation and Boltzmann transport, 2 runs (4 atoms, 5 bands): 9 s (110 irreducible k-points) and 10 s (288 irreducible k-points) on 4 vCPUs (AMD EPYC).", "Together these used 3.7 vCPU-minutes."]}}